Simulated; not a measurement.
{"material": "amorphous MgAl₂O₄", "defect": "Os in place of Mg", "method": "These results are calculated by density functional theory, in the hybrid HSE06 unless a key names another functional. The film is modelled by 6 periodic cells, with no surface, which were chosen from 8 for a low energy and a wide gap. First the learned potential PET-MAD-S 1.6 quenched them from the melt at about 60 K/ps, with springs to keep hot anions from pairing. r²SCAN then aged each by keeping whichever of over 100 local disturbances lowered it, and r²SCAN+rVV10 relaxed it to zero stress. Plain r²SCAN then relaxed its atoms once more. Each site is a random Mg atom of a cell. The film only relaxes about the defect, and isn't melted or annealed with it, so an impurity that was there during growth may be bonded otherwise. Our plane-wave PAW DFT code relaxed each charge at fixed volume and spin, first in r²SCAN (500 eV) from distorted starts and from the neighbouring charges' structures, and then in HSE06 (450 eV) from the best of those, at the k-point (¼, ¼, ¼), with Γ too for the band edges. Spin–orbit coupling and zero-point motion are left out. Charged cells have Kumagai and Oba's correction, and vertical levels that of Gake et al., both in our own code, with the film's dielectric constants from perturbation theory in r²SCAN, at Γ in one to three of its cells.", "known_error": "In our tests, mostly on vacancies, H and main-group guests in oxides and nitrides, a site's thermodynamic level in HSE06 moved by 0.05 eV in VASP at the same structures (root mean square), by 0.2 in a cell four times as large, and by 0.2 with 60% more starts, which moved a mean of six sites by 0.1. Most hardly moved, and a few by 1 eV or more. Those starts moved HSE06's vertical levels by 0.4 eV, and formation energies in both HSE06 and r²SCAN by 0.2, apart from two sites in Si₃N₄. Where we compared them, HSE06's gaps of such cells lay from about 1.5 eV under measured ones (SiO₂ and AlN) to about 1 over (Nb₂O₅), so whether a level near an edge is in a real film's gap isn't settled.", "check_against_measurements": "In HSE06, eleven vertical levels in amorphous oxides were 0.9 eV from measured absorption, photoemission and detrapping energies (root mean square), which misses our bar of 0.6, though an absorption also has the attraction that these leave out. The error in a change was 1.2 eV, against 2.1 for predicting none. HSE06's thermodynamic levels in two silicate glasses failed against redox potentials in melts: under 80% of pairs were in order, and changes were worse than predicting none. A melt compensates each charge and these cells don't, and the errors follow the defect's charge, by about 1 eV for each unit.", "definitions": "A level is the Fermi level at which two relaxed charges are equal in energy, whatever barrier lies between them. A vertical level keeps the atoms of its first charge, and has no attraction between electron and hole. Each method's edges are its own highest filled and lowest empty levels of the same cell with nothing added. They can be tail states, and they and the film's own traps can lie on the miscoordinated atoms that a fast quench leaves. U is the level at which a charge gains an electron less that at which it loses one. It is given only at sites where every carrier is on or beside the defect, and the spin on the Os changes in both steps with no bond between anions made or broken, so its mean needn't be the difference of the mean levels. A carrier counts as spread if under about half of it lies in a sphere of 15 atoms' volume. So small a cell can't hold a shallow, hydrogen-like state. A state with no unpaired electron is spin-restricted. Each method has its own state of each charge, which is the lowest that it found, except that one with a spread carrier has to be 0.7 eV lower to count, and one with a carrier trapped elsewhere 0.5 eV. Charges that weren't tried can be lower, as the film itself can trap further carriers. A bond is any contact within 0.45 Å of the covalent radii's sum that no third atom bridges at over 80°. Formation energies have the Fermi level at the method's own valence edge, and exchange atoms with hcp Os and hcp Mg. They leave out what the glass itself gained, where undoing the defect shows a gain. If the Os held all the change, its formal valence would be the charge plus 2. An atom's spin or share is that in its Voronoi cell.", "charges_tried": ["+3", "+2", "+1", "0", "−1"], "charges_left_out_as_too_large_for_the_cell": ["+4"], "site": "5 of 6", "place_angstrom": [9.98, 1.05, 2.37], "bonds_of_the_Mg_that_was_there_in_r2scan": "O at 1.96, O at 2.01, O at 2.08, O at 2.17, O at 2.37 Å", "the_host_cells_atoms_by_number_of_bonds_in_r2scan": {"Al": {"4": 20, "5": 8, "6": 2}, "Mg": {"4": 2, "5": 10, "6": 3}, "O": {"2": 1, "3": 31, "4": 27, "5": 1}}, "structure_before_relaxing_made_from_the_r2scan_host": {"lattice_angstrom": [[10.273, 0.013, -0.194], [0.013, 10.474, -0.125], [-0.193, -0.126, 10.671]], "positions_angstrom": {"Al1": [0.0, 4.63, 5.77], "Al2": [-0.74, 8.29, 9.81], "Al3": [2.14, 2.19, 1.51], "Al4": [6.26, 0.18, 3.02], "Al5": [10.37, 5.87, 7.88], "Al6": [6.32, 7.61, 3.11], "Al7": [8.72, 0.2, 7.76], "Al8": [4.37, 4.16, 2.86], "Al9": [6.76, 8.3, 8.39], "Al10": [1.55, 3.83, 8.98], "Al11": [5.76, 2.62, 5.35], "Al12": [2.84, 1.79, 7.32], "Al13": [0.47, 4.34, 3.22], "Al14": [10.03, 9.59, 5.13], "Al15": [5.67, 7.75, 0.19], "Al16": [7.42, 4.69, 3.81], "Al17": [0.39, 2.0, 6.72], "Al18": [4.22, 7.07, 7.0], "Al19": [1.99, 5.23, 0.73], "Al20": [8.89, 7.08, 4.88], "Al21": [1.87, 9.85, 3.3], "Al22": [3.37, 7.09, 2.07], "Al23": [8.21, 9.26, 1.19], "Al24": [4.04, 2.25, 9.88], "Al25": [7.39, 5.6, 9.56], "Al26": [3.21, 9.49, 5.88], "Al27": [6.65, 3.67, 0.79], "Al28": [2.37, 7.4, 9.91], "Al29": [8.36, 1.2, 10.35], "Al30": [5.61, 0.79, 7.33], "Mg31": [6.28, 5.41, 6.61], "Mg32": [3.41, 10.07, 0.82], "Mg33": [1.05, 0.64, 9.88], "Mg34": [7.96, 3.09, 7.39], "Mg35": [3.9, 9.6, 8.66], "Mg36": [5.98, 0.21, 10.63], "Mg37": [9.9, 3.89, 0.16], "Mg38": [1.71, 7.2, 4.77], "Mg39": [6.58, 9.02, 5.76], "Mg40": [1.33, 8.95, 7.93], "Mg41": [2.93, 4.34, 5.94], "Mg42": [3.59, 1.8, 4.21], "Mg43": [4.37, 4.91, 9.1], "Mg44": [0.39, 7.25, 2.09], "O45": [5.7, 1.5, 4.0], "O46": [10.15, 7.26, 3.76], "O47": [1.33, 4.84, 7.26], "O48": [9.46, 6.09, 6.3], "O49": [1.82, 7.02, 0.8], "O50": [4.99, 0.96, 9.04], "O51": [2.54, 5.44, 9.72], "O52": [7.84, 9.97, 10.31], "O53": [6.24, 9.16, 3.88], "O54": [4.87, 9.74, 6.64], "O55": [8.09, 7.31, 9.12], "O56": [8.47, 1.66, 8.68], "O57": [9.7, 8.46, 0.71], "O58": [0.56, 7.33, 8.94], "O59": [0.38, 5.21, 1.72], "O60": [7.21, 9.8, 7.57], "O61": [4.3, 3.75, 4.61], "O62": [-0.16, 4.63, 9.3], "O63": [9.19, 4.47, 3.9], "O64": [2.23, 8.13, 3.03], "O65": [3.18, 5.26, 2.06], "O66": [3.04, 1.4, 0.02], "O67": [9.75, 0.51, 6.35], "O68": [9.53, 3.25, 6.27], "O69": [-0.35, 9.75, 8.82], "O70": [7.2, 2.04, 0.5], "O71": [3.58, 2.65, 2.39], "O72": [1.2, 8.77, 5.97], "O73": [5.58, 8.85, 9.58], "O74": [4.86, 6.79, 2.92], "O75": [3.26, 3.12, 8.54], "O76": [2.59, 0.02, 7.49], "O77": [5.27, 10.39, 1.46], "O78": [1.7, 3.54, 0.2], "O79": [7.38, 6.5, 4.08], "O80": [0.81, 2.7, 2.74], "O81": [6.86, 1.73, 6.55], "O82": [6.26, 4.2, 2.49], "O83": [1.39, 5.01, 4.65], "O84": [1.92, 0.38, 2.01], "O85": [6.06, 7.38, 7.02], "O86": [0.24, 10.21, 3.8], "O87": [3.47, 7.71, 5.59], "O88": [10.11, 1.62, 0.37], "O89": [4.01, 7.94, 0.6], "O90": [4.95, 3.56, 10.54], "O91": [1.08, 2.06, 8.36], "O92": [7.18, 4.68, 8.12], "O93": [6.96, 7.98, 1.43], "O94": [2.16, 9.3, 9.86], "O95": [4.42, 1.91, 6.47], "O96": [6.82, 4.07, 5.32], "O97": [4.34, 5.33, 7.08], "O98": [3.04, -0.04, 4.55], "O99": [5.75, 6.18, 9.93], "O100": [3.27, 7.72, 8.31], "O101": [1.92, 2.39, 5.91], "O102": [8.03, 0.1, 2.45], "O103": [8.56, 8.67, 5.49], "O104": [8.01, 4.65, 0.22], "Os105": [9.98, 1.05, 2.37]}}, "gap_in_hse06_ev": 5.15, "gap_in_r2scan_ev": 4.05, "levels": [{"charges": "+3/+2", "above_valence_edge_in_hse06_ev": 0.42, "below_conduction_edge_in_hse06_ev": 4.73, "above_valence_edge_in_r2scan_ev": -0.29}, {"charges": "+2/+1", "above_valence_edge_in_hse06_ev": 1.56, "below_conduction_edge_in_hse06_ev": 3.59, "above_valence_edge_in_r2scan_ev": 0.73}, {"charges": "+1/0", "above_valence_edge_in_hse06_ev": 3.12, "below_conduction_edge_in_hse06_ev": 2.03, "above_valence_edge_in_r2scan_ev": 2.25}, {"charges": "0/−1", "above_valence_edge_in_hse06_ev": 4.24, "below_conduction_edge_in_hse06_ev": 0.91, "above_valence_edge_in_r2scan_ev": 3.27}], "vertical_levels": [{"from_charge": "+3", "to_charge": "+2", "above_valence_edge_in_hse06_ev": 1.57, "below_conduction_edge_in_hse06_ev": 3.58}, {"from_charge": "+2", "to_charge": "+3", "above_valence_edge_in_hse06_ev": -0.57, "below_conduction_edge_in_hse06_ev": 5.71, "notes_on_hse06": ["Here it lies within the valence band."]}, {"from_charge": "+2", "to_charge": "+1", "above_valence_edge_in_hse06_ev": 3.24, "below_conduction_edge_in_hse06_ev": 1.91}, {"from_charge": "+1", "to_charge": "+2", "above_valence_edge_in_hse06_ev": 0.05, "below_conduction_edge_in_hse06_ev": 5.1}, {"from_charge": "+1", "to_charge": "0", "above_valence_edge_in_hse06_ev": 4.3, "below_conduction_edge_in_hse06_ev": 0.85}, {"from_charge": "0", "to_charge": "+1", "above_valence_edge_in_hse06_ev": 1.66, "below_conduction_edge_in_hse06_ev": 3.49}, {"from_charge": "0", "to_charge": "−1", "above_valence_edge_in_hse06_ev": 5.66, "below_conduction_edge_in_hse06_ev": -0.51, "notes_on_hse06": ["Here it lies within the conduction band."]}, {"from_charge": "−1", "to_charge": "0", "above_valence_edge_in_hse06_ev": 2.48, "below_conduction_edge_in_hse06_ev": 2.66}], "u_by_charge_in_hse06_ev": {"+2": 1.14, "+1": 1.56, "0": 1.12}, "states_in_hse06": [{"charge": "+3", "unpaired_electrons": 3, "carriers": "on or beside the defect", "lowest_of_the_charges_tried_at_fermi_levels": "below 0.42 eV", "formation_energy_in_r2scan_ev": 4.59, "correction_included_in_hse06_ev": 2.69, "bonds_of_the_added_Os": "O at 1.79, O at 1.91, O at 1.95, O at 1.95, O at 1.96 Å", "atoms_with_most_spin": [{"atom": "Os105", "spin": 2.01}, {"atom": "O102", "spin": 0.25, "from_the_added_atom_angstrom": 1.8, "bonds": "Os at 1.79, Al at 1.81 Å"}, {"atom": "O80", "spin": 0.22, "from_the_added_atom_angstrom": 1.9, "bonds": "Al at 1.83, Os at 1.91, Al at 2.07 Å"}, {"atom": "O88", "spin": 0.16, "from_the_added_atom_angstrom": 1.9, "bonds": "Al at 1.79, Os at 1.95, Mg at 2.34, Mg at 2.44 Å"}], "other_minima": [{"uncorrected_energy_over_this_in_hse06_ev": 0.26, "unpaired_electrons": 1}], "unpaired_electrons_tried_in_either_method": [1, 3], "starts": {"HSE06": 2, "r²SCAN": 20}, "largest_force_ev_per_angstrom": 0.022, "relaxed_positions_of_atoms_that_moved_over_0.15_angstrom": {"Al3": [2.3, 2.27, 1.37], "Al4": [5.17, -0.01, 3.46], "Al15": [5.59, 7.69, 0.43], "Al21": [2.03, 9.78, 3.38], "Al22": [3.34, 7.12, 1.87], "Al23": [8.34, 9.27, 1.05], "Al29": [8.2, 1.26, 10.34], "Mg32": [3.23, 9.93, 0.68], "Mg33": [1.02, 0.61, 9.68], "Mg36": [5.84, 0.15, 10.88], "Mg37": [9.84, 4.01, 0.08], "Mg42": [3.44, 2.01, 4.45], "O45": [5.51, 1.54, 4.09], "O53": [6.07, 9.11, 3.98], "O57": [9.83, 8.53, 0.59], "O70": [7.09, 2.03, 0.61], "O71": [3.48, 2.65, 2.52], "O72": [1.32, 8.87, 5.78], "O73": [5.55, 8.84, 9.73], "O74": [5.07, 7.05, 2.21], "O77": [4.9, 10.28, 1.63], "O86": [0.44, 10.38, 3.89], "O89": [3.84, 7.98, 0.36], "O93": [7.12, 8.14, 1.47], "O94": [2.01, 9.32, 9.77], "O98": [3.39, -0.1, 4.4], "O102": [8.61, 0.14, 2.36], "Os105": [10.2, 0.95, 2.24]}}, {"charge": "+2", "unpaired_electrons": 2, "carriers": "on or beside the defect", "lowest_of_the_charges_tried_at_fermi_levels": "above 0.42 eV and below 1.56 eV", "formation_energy_in_r2scan_ev": 4.3, "correction_included_in_hse06_ev": 1.31, "bonds_of_the_added_Os": "O at 1.80, O at 1.98, O at 1.99, O at 2.02, O at 2.04 Å", "atoms_with_most_spin": [{"atom": "Os105", "spin": 1.44}, {"atom": "O102", "spin": 0.19, "from_the_added_atom_angstrom": 1.8, "bonds": "Al at 1.77, Os at 1.80 Å"}, {"atom": "O80", "spin": 0.12, "from_the_added_atom_angstrom": 2.0, "bonds": "Al at 1.79, Al at 1.92, Os at 1.98 Å"}], "other_minima": [{"uncorrected_energy_over_this_in_hse06_ev": 0.19, "unpaired_electrons": 4}], "unpaired_electrons_tried_in_either_method": [0, 2, 4], "starts": {"HSE06": 2, "r²SCAN": 18}, "largest_force_ev_per_angstrom": 0.039, "relaxed_positions_of_atoms_that_moved_over_0.15_angstrom": {"Al3": [2.28, 2.27, 1.41], "Al4": [5.16, -0.02, 3.45], "Al6": [6.43, 7.7, 3.03], "Al15": [5.6, 7.7, 0.42], "Al21": [2.02, 9.81, 3.34], "Al22": [3.35, 7.13, 1.87], "Al23": [8.38, 9.28, 1.07], "Al29": [8.2, 1.29, 10.37], "Mg32": [3.22, 9.96, 0.69], "Mg36": [5.86, 0.14, 10.88], "Mg42": [3.42, 2.0, 4.42], "Mg44": [0.32, 7.16, 1.99], "O45": [5.5, 1.52, 4.1], "O53": [6.07, 9.1, 3.98], "O57": [9.8, 8.45, 0.57], "O70": [7.05, 2.02, 0.6], "O72": [1.3, 8.84, 5.83], "O74": [5.09, 7.05, 2.21], "O77": [4.91, 10.26, 1.62], "O86": [0.47, 10.38, 3.93], "O88": [9.96, 1.78, 0.4], "O89": [3.85, 7.99, 0.35], "O93": [7.13, 8.15, 1.45], "O94": [2.02, 9.34, 9.76], "O98": [3.39, -0.11, 4.39], "O102": [8.62, 0.08, 2.4], "Os105": [10.18, 0.97, 2.26]}}, {"charge": "+1", "unpaired_electrons": 3, "carriers": "on or beside the defect", "lowest_of_the_charges_tried_at_fermi_levels": "above 1.56 eV and below 3.12 eV", "formation_energy_in_r2scan_ev": 5.03, "correction_included_in_hse06_ev": 0.41, "bonds_of_the_added_Os": "O at 1.93, O at 2.00, O at 2.00, O at 2.00 Å", "atoms_with_most_spin": [{"atom": "Os105", "spin": 2.37}, {"atom": "O88", "spin": 0.17, "from_the_added_atom_angstrom": 1.9, "bonds": "Al at 1.73, Os at 1.93, Mg at 1.99 Å"}, {"atom": "O102", "spin": 0.15, "from_the_added_atom_angstrom": 2.0, "bonds": "Al at 1.80, Al at 1.94, Os at 2.00 Å"}, {"atom": "O86", "spin": 0.13, "from_the_added_atom_angstrom": 2.0, "bonds": "Al at 1.77, Al at 1.82, Os at 2.00 Å"}], "unpaired_electrons_tried_in_either_method": [1, 3, 5], "starts": {"HSE06": 1, "r²SCAN": 18}, "largest_force_ev_per_angstrom": 0.02, "relaxed_positions_of_atoms_that_moved_over_0.15_angstrom": {"Al6": [6.48, 7.68, 3.01], "Al15": [5.63, 7.73, 0.43], "Al22": [3.35, 7.14, 1.92], "Al23": [8.36, 9.36, 1.14], "Al29": [8.12, 1.41, 10.42], "Mg33": [1.32, 0.53, 9.56], "Mg37": [9.8, 4.06, 0.19], "O52": [7.86, 10.15, 10.36], "O70": [6.8, 2.06, 0.41], "O74": [5.1, 7.06, 2.25], "O80": [0.93, 2.58, 2.84], "O88": [9.44, 2.22, 0.87], "O89": [3.88, 7.99, 0.4], "O90": [4.83, 3.69, 10.55], "O93": [7.18, 8.08, 1.41], "Os105": [9.72, 1.25, 2.51]}}, {"charge": "0", "unpaired_electrons": 2, "carriers": "on or beside the defect", "lowest_of_the_charges_tried_at_fermi_levels": "above 3.12 eV and below 4.24 eV", "formation_energy_in_r2scan_ev": 7.27, "bonds_of_the_added_Os": "O at 1.96, O at 2.02, O at 2.08, O at 2.17 Å", "atoms_with_most_spin": [{"atom": "Os105", "spin": 1.66}, {"atom": "O102", "spin": 0.13, "from_the_added_atom_angstrom": 2.0, "bonds": "Al at 1.79, Al at 1.83, Os at 1.96 Å"}, {"atom": "O80", "spin": 0.11, "from_the_added_atom_angstrom": 2.0, "bonds": "Al at 1.76, Al at 2.00, Os at 2.02 Å"}], "other_minima": [{"uncorrected_energy_over_this_in_hse06_ev": 0.5, "unpaired_electrons": 4}], "unpaired_electrons_tried_in_either_method": [0, 2, 4], "starts": {"HSE06": 2, "r²SCAN": 18}, "largest_force_ev_per_angstrom": 0.035, "relaxed_positions_of_atoms_that_moved_over_0.15_angstrom": {"Al3": [1.93, 2.06, 1.35], "Al4": [6.06, 0.12, 3.09], "Al6": [6.46, 7.67, 3.03], "Al15": [5.65, 7.66, 0.44], "Al22": [3.36, 7.2, 1.94], "Al23": [8.4, 9.37, 1.26], "Al27": [6.92, 3.68, 0.96], "Al29": [8.74, 1.21, 10.54], "Mg33": [1.23, 0.59, 9.65], "Mg36": [6.02, 0.0, 10.55], "Mg42": [3.43, 1.81, 4.19], "O45": [5.55, 1.47, 4.03], "O52": [7.9, 10.15, 10.46], "O53": [6.06, 9.09, 3.92], "O56": [8.43, 1.67, 8.84], "O65": [3.3, 5.36, 2.11], "O70": [8.15, 2.37, 1.12], "O71": [3.3, 2.68, 2.39], "O74": [5.11, 7.04, 2.23], "O80": [0.54, 2.63, 2.67], "O86": [0.14, 10.37, 3.8], "O88": [10.6, 1.67, 0.08], "O89": [3.92, 8.07, 0.43], "O90": [5.32, 3.24, 10.63], "O93": [7.18, 8.09, 1.43], "O102": [7.85, -0.01, 2.7], "O104": [8.1, 4.81, 0.28], "Os105": [9.33, 1.27, 2.58]}}, {"charge": "−1", "unpaired_electrons": 3, "carriers": "on or beside the defect", "lowest_of_the_charges_tried_at_fermi_levels": "above 4.24 eV", "formation_energy_in_r2scan_ev": 10.54, "correction_included_in_hse06_ev": 0.01, "bonds_of_the_added_Os": "O at 1.98, O at 2.02, O at 2.31, Al at 2.81 Å", "atoms_with_most_spin": [{"atom": "Os105", "spin": 2.46}, {"atom": "O102", "spin": 0.14, "from_the_added_atom_angstrom": 2.0, "bonds": "Al at 1.80, Al at 1.82, Os at 1.98 Å"}, {"atom": "O80", "spin": 0.14, "from_the_added_atom_angstrom": 2.0, "bonds": "Al at 1.76, Al at 1.97, Os at 2.02 Å"}], "unpaired_electrons_tried_in_either_method": [1, 3, 5], "starts": {"HSE06": 1, "r²SCAN": 18}, "largest_force_ev_per_angstrom": 0.03, "relaxed_positions_of_atoms_that_moved_over_0.15_angstrom": {"Al3": [1.91, 2.09, 1.38], "Al4": [6.06, 0.14, 3.09], "Al6": [6.47, 7.7, 3.04], "Al15": [5.68, 7.77, 0.45], "Al22": [3.38, 7.2, 1.92], "Al23": [8.45, 9.41, 1.3], "Al29": [8.58, 1.24, 10.56], "Mg33": [1.13, 0.62, 9.7], "Mg42": [3.4, 1.81, 4.2], "O45": [5.52, 1.48, 4.02], "O52": [8.0, 10.02, 10.4], "O53": [6.1, 9.12, 3.95], "O65": [3.3, 5.37, 2.1], "O71": [3.3, 2.68, 2.39], "O74": [5.12, 7.09, 2.22], "O80": [0.59, 2.67, 2.73], "O88": [10.46, 1.8, 0.09], "O89": [3.92, 8.07, 0.41], "O93": [7.22, 8.12, 1.47], "O102": [7.84, 0.07, 2.68], "Os105": [9.32, 1.38, 2.64]}}]}